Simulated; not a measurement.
{"material": "Fe(110) on Nb₂O₅(111) (B-type pentoxide structure)", "family": "metal films on oxides and halides", "design": {"metal": "Fe(110)", "substrate": "Nb2O5(111)"}, "interface": "Fe(110) on Nb₂O₅(111) (B-type pentoxide structure)", "metal_structure": "bcc", "model": "A clean film on a clean face, at 0 K. It is strained to a common cell with at least six of its atoms to a layer, and never to a smaller one or a multiple of that, even where the two lattices match, so it usually meets the face at many different sites. The work of adhesion is the work to part them, or twice the metal's surface energy if that is less. The contact angle follows from it by the Young–Dupré equation.", "method": "r²SCAN+rVV10 with PAW at 450 eV, in the DFT code. The learned potential PET-MAD searched for the face's reconstruction and the film's placing, and DFT relaxed the lowest that it found, with the ceramic's lower half held and the film's outer layers rigid. There is no dipole correction. Each material's crystal and surface energy, and an insulator's band edges, were calculated once beforehand, and aren't among this design's timed runs.", "check_against_measurements": {"summary": "The work of adhesion was compared with published wetting, mostly read at second hand (Harding 1970, Ogino 1973, Li 1992, Gladkikh 2015, and others). Nearly all is of liquid drops, whose works were divided by 0.78, the median ratio of the liquids' measured tensions to the calculated surface energies. On 46 pairs, changes were 0.73 J/m² off, against 0.84 for predicting none, but changes of substrate alone were no better than predicting none, and Fe, Co and Ni on silica came out about 1 J/m² too low. So the least change is supported only for a change of metal. A single contact angle, fitted to all pairs, does better, at 0.60. Pairs that reacted in the laboratory were left out, though some are allowed here, such as Ti on MgO. The angle was not scored, and the height and the barrier are unchecked. Three pairs that were found later, on Y₂O₃ and BaTiO₃, were missed by 0.4 to 0.6 J/m², and leave those figures nearly as they are. Only 16 of the listed crystals were compared, so the rest are unchecked, as are films of Sb, Bi and compounds.", "properties": {"work of adhesion": {"bar": "missed, with an error in a change of 0.73 J/m² where at most 0.45 was allowed, and 73% of signs right where 80% were needed", "least_change_taken_as_resolved": "0.8 J/m²"}}, "failed": {"a work of adhesion's change between two substrates": "an error in a change of 0.68 J/m², against a bar of 0.45 and 0.60 for predicting no change"}}, "warnings": ["A barrier below about 1 eV may be no barrier at all, since r²SCAN's Fermi level stops near its own conduction edge, which lies up to 0.8 eV below HSE06's.", "PET-MAD has no spin and distorts iron films, so this placing is little better than random. A defect left in the film can lower the work by about 0.25 J/m².", "The pair was screened for reactions by a potential with no spin, which can miss this metal's.", "There is no Hubbard U, and no spin unless the metal is a magnet, so electrons that pass to the oxide's cations are poorly described."], "work_of_adhesion_J_per_m2": 1.77, "work_to_part_J_per_m2": 1.77, "work_to_part_before_sides_relax_J_per_m2": 2.69, "work_to_part_by_PET_MAD_J_per_m2": 2.16, "given_back_as_sides_relax_J_per_m2": {"film": 0.07, "ceramic": 0.84}, "contact_angle_degrees": 112, "metal_surface_energy_J_per_m2": 2.84, "ceramic_surface_energy_mean_of_both_faces_J_per_m2": 0.99, "first_layer_above_highest_ceramic_atom_angstrom": 1.41, "first_layer_to_nearest_ceramic_atom": {"Fe–O": {"least_angstrom": 2.01, "mean_angstrom": 2.16, "film_atoms": 9, "film_atoms_near_the_least": 8, "near_means_within_angstrom": 0.35}, "Fe–Nb": {"least_angstrom": 2.49, "mean_angstrom": 3.13, "film_atoms": 9, "film_atoms_near_the_least": 2, "near_means_within_angstrom": 0.35}}, "in_the_top_angstrom_of_a_cell_of_the_bare_face": "5 O and 2 Nb", "area_angstrom2": 50.4, "film_principal_strains": [0.0133, -0.0412], "angle_as_laid_between_film_shortest_in_plane_bond_and_face_shortest_repeat_degrees": 20.1, "k_mesh": [4, 4, 1], "electron_barrier_with_HSE06_edges_eV": 0.42, "ceramic_HSE06_gap_on_its_mesh_eV": 4.18, "barrier_range_over_the_middle_atoms_eV": 0.47, "barrier_definition": "The bulk's HSE06 conduction edge, lined up on the electrostatic potential at the slab's middle atoms, less the slab's r²SCAN+rVV10 Fermi level. The range is the span of those atoms' line-ups. That span is between single sites of a thin, relaxed slab, and isn't the mean's error. In 173 test designs the innermost atoms alone moved the mean by at most about 0.25 eV.", "bulk_HSE06_and_r2SCAN_edges_seconds_on_16_CPUs": 34, "crystals": ["Nb₂O₅ is indexed in C2/c, with a = 12.775 Å, b = 4.868 Å, c = 5.549 Å, β = 105.1°, as DFT relaxed it. It started from the Crystallography Open Database's entry 1528678, which PET-MAD relaxed first."], "structure_relaxed_by_PET_MAD": {"cell_angstrom": [[6.835, 0.0, 0.0], [-0.386, 7.371, 0.0], [0.0, 0.0, 27.471]], "elements": ["O", "O", "O", "O", "Nb", "Nb", "O", "O", "Nb", "Nb", "O", "O", "O", "O", "O", "O", "O", "O", "Nb", "Nb", "O", "O", "Nb", "Nb", "O", "O", "O", "O", "O", "O", "O", "O", "Nb", "Nb", "O", "O", "Nb", "Nb", "O", "O", "O", "O", "Fe", "Fe", "Fe", "Fe", "Fe", "Fe", "Fe", "Fe", "Fe", "Fe", "Fe", "Fe", "Fe", "Fe", "Fe", "Fe", "Fe", "Fe", "Fe", "Fe", "Fe", "Fe", "Fe", "Fe", "Fe", "Fe", "Fe", "Fe", "Fe", "Fe", "Fe", "Fe", "Fe", "Fe", "Fe", "Fe"], "positions_angstrom": [[2.577, 1.034, 5.5], [-0.003, 7.089, 5.932], [0.567, 2.934, 6.226], [4.447, 2.813, 6.386], [2.459, 2.632, 6.434], [2.106, 6.618, 6.453], [2.406, 4.895, 5.97], [5.759, 5.018, 7.196], [5.933, 3.211, 7.415], [5.808, 6.946, 7.417], [3.912, 7.046, 7.075], [1.11, 6.429, 7.998], [2.33, 2.026, 8.12], [6.578, 1.318, 8.31], [0.539, 3.811, 9.027], [4.784, 3.158, 9.089], [5.743, 6.174, 9.51], [2.858, 5.498, 9.834], [0.945, 5.501, 9.843], [1.108, 1.869, 9.9], [1.449, 0.139, 10.266], [4.326, 0.739, 10.394], [4.266, 6.35, 10.762], [4.422, 2.702, 10.778], [2.519, 2.732, 10.864], [6.48, 2.131, 11.196], [0.649, 5.028, 11.608], [4.905, 4.411, 11.657], [5.663, 6.93, 12.324], [3.104, 6.305, 12.452], [4.501, 1.895, 12.931], [1.547, 1.132, 13.238], [6.484, 1.239, 13.034], [6.274, 4.898, 13.164], [6.746, 3.238, 13.738], [2.53, 3.649, 14.298], [3.036, 1.816, 14.164], [2.74, 5.58, 14.113], [0.747, 5.929, 14.2], [4.724, 5.143, 14.291], [6.054, 1.051, 14.925], [3.223, 7.32, 15.07], [9.801, 1.153, 16.513], [7.402, 1.119, 16.264], [12.162, -0.108, 16.257], [9.689, 3.576, 16.333], [7.226, 3.57, 16.189], [12.098, 2.311, 16.295], [9.97, -1.314, 16.583], [7.233, 5.998, 16.143], [11.901, 4.787, 16.175], [10.904, 0.007, 18.221], [8.421, -0.164, 18.01], [6.224, -1.364, 18.049], [10.704, 2.468, 18.136], [8.346, 2.35, 17.948], [6.139, 1.101, 18.153], [10.612, 4.84, 18.126], [8.181, 4.759, 17.935], [5.956, 3.603, 18.075], [9.861, 1.478, 19.952], [7.625, 0.659, 19.952], [12.225, -0.16, 19.952], [9.732, 3.936, 19.952], [7.496, 3.116, 19.952], [12.096, 2.297, 19.952], [9.989, -0.979, 19.952], [7.368, 5.574, 19.952], [11.968, 4.754, 19.952], [11.043, 0.659, 21.971], [8.807, -0.16, 21.971], [6.572, -0.979, 21.971], [10.914, 3.116, 21.971], [8.678, 2.297, 21.971], [6.443, 1.478, 21.971], [10.785, 5.574, 21.971], [8.55, 4.754, 21.971], [6.314, 3.935, 21.971]]}, "structure_relaxed_by_DFT": {"cell_angstrom": [[6.835, 0.0, 0.0], [-0.386, 7.371, 0.0], [0.0, 0.0, 27.471]], "elements": ["O", "O", "O", "O", "Nb", "Nb", "O", "O", "Nb", "Nb", "O", "O", "O", "O", "O", "O", "O", "O", "Nb", "Nb", "O", "O", "Nb", "Nb", "O", "O", "O", "O", "O", "O", "O", "O", "Nb", "Nb", "O", "O", "Nb", "Nb", "O", "O", "O", "O", "Fe", "Fe", "Fe", "Fe", "Fe", "Fe", "Fe", "Fe", "Fe", "Fe", "Fe", "Fe", "Fe", "Fe", "Fe", "Fe", "Fe", "Fe", "Fe", "Fe", "Fe", "Fe", "Fe", "Fe", "Fe", "Fe", "Fe", "Fe", "Fe", "Fe", "Fe", "Fe", "Fe", "Fe", "Fe", "Fe"], "positions_angstrom": [[2.577, 1.034, 5.5], [-0.003, 7.089, 5.932], [0.567, 2.934, 6.226], [4.447, 2.813, 6.386], [2.459, 2.632, 6.434], [2.106, 6.618, 6.453], [2.406, 4.895, 5.97], [5.759, 5.018, 7.196], [5.933, 3.211, 7.415], [5.808, 6.946, 7.417], [3.912, 7.046, 7.075], [1.11, 6.429, 7.998], [2.33, 2.026, 8.12], [6.578, 1.318, 8.31], [0.539, 3.811, 9.027], [4.784, 3.158, 9.089], [5.743, 6.174, 9.51], [2.858, 5.498, 9.834], [0.945, 5.501, 9.843], [1.108, 1.869, 9.9], [1.449, 0.139, 10.266], [4.326, 0.739, 10.394], [4.266, 6.363, 10.778], [4.443, 2.712, 10.794], [2.525, 2.727, 10.86], [6.472, 2.104, 11.136], [0.633, 5.059, 11.599], [4.871, 4.406, 11.659], [5.636, 6.916, 12.316], [3.078, 6.364, 12.386], [4.47, 1.893, 12.879], [1.481, 1.114, 13.169], [6.42, 1.233, 13.122], [6.253, 4.932, 13.182], [6.654, 3.202, 13.605], [2.504, 3.761, 14.155], [2.938, 1.925, 14.033], [2.735, 5.696, 14.076], [0.719, 5.888, 14.255], [4.724, 5.259, 14.331], [6.119, 0.941, 14.979], [3.064, 7.466, 14.957], [9.727, 1.389, 16.463], [7.487, 0.594, 16.417], [12.035, -0.221, 16.352], [9.595, 3.815, 16.339], [7.349, 3.065, 16.369], [11.935, 2.28, 16.413], [9.833, -1.069, 16.607], [7.283, 5.515, 16.251], [11.814, 4.713, 16.248], [10.906, 0.596, 18.464], [8.636, -0.207, 18.466], [6.422, -1.045, 18.376], [10.765, 3.06, 18.417], [8.523, 2.254, 18.423], [6.294, 1.428, 18.426], [10.661, 5.487, 18.446], [8.399, 4.696, 18.412], [6.163, 3.894, 18.377], [9.714, 1.424, 20.456], [7.478, 0.605, 20.456], [12.078, -0.214, 20.456], [9.585, 3.881, 20.456], [7.35, 3.062, 20.456], [11.949, 2.243, 20.456], [9.842, -1.033, 20.456], [7.221, 5.519, 20.456], [11.821, 4.7, 20.456], [10.896, 0.605, 22.475], [8.66, -0.214, 22.475], [6.425, -1.033, 22.475], [10.767, 3.062, 22.475], [8.532, 2.243, 22.475], [6.296, 1.424, 22.475], [10.638, 5.519, 22.475], [8.403, 4.7, 22.475], [6.167, 3.881, 22.475]]}, "run_times": ["search of a film's placings with PET-MAD (78 atoms): 121 s on 16 vCPUs (AMD EPYC).", "r²SCAN+rVV10 relaxation of a slab, 5 runs (36 to 78 atoms): 42 to 2,032 s each on 16 vCPUs (AMD EPYC).", "r²SCAN+rVV10 levels of a slab (78 atoms): 116 s on 16 vCPUs (AMD EPYC)."]}